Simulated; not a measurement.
{"film": "RhSi", "face": "MnP-type RhSi(011)", "precursor": "RhCl3", "co_reactants": ["SiH3Cl"], "about": "A calculated cycle of thermal atomic layer deposition (ALD), in growth on one face of the film itself, so it says nothing of nucleation on another material. Its values are calculated, and use a measurement only where they say so. The precursor and the process may never have been tried, and volatility wasn't calculated. * marks an adsorbed species, (g) a gas and (s) a solid. Formulas show which atoms are joined, and no multiple bonds.", "caveat": "In rev-vdW-DF2's tests of this slab with Cl, CO and an adatom, a finer k-mesh than the energies' moved an energy of adsorption by up to 0.02 eV (1.2%), and more held layers by 0.05 eV (3.8%), where the percentages are of those energies' mean size. The film is taken to be this form of the crystal, though it may grow in another, or be amorphous.", "series": ["Thermal ALD on MnP-type RhSi(011) with SiH3Cl, in which the metal's precursor changes", "Thermal ALD on MnP-type RhSi(011) from RhCl3, in which the co-reactant changes", "Thermal ALD from RhCl3 and SiH3Cl, in which the film or its face changes"], "conditions": "RhCl3 at 10 Pa for 2 s, then SiH3Cl at 100 Pa for 10 s, each followed by 5 s in vacuum. Single RhCl3 units are in equilibrium with larger molecules, which are taken to land as such units with no barrier.", "method": {"slab": "The slab was cut from the crystal at rev-vdW-DF2's lattice (a = 5.570, b = 3.107, c = 6.393 Å), and is 7.0 Å thick, with its lowest 50% of atoms held and Si outermost. In rev-vdW-DF2 it had the lowest surface energy of 38 endings of 9 low-index faces that aren't polar, each in its smallest cell, at chemical potentials midway between those of the film's equilibria with its two neighbouring solids.", "dft": "Plane-wave PAW DFT in our DFT code. Each adsorbed fragment and each step was calculated alone on a slab about 11 to 14 Å wide. Learned potentials proposed poses and paths, and rev-vdW-DF2 gave the structures and the adsorbates' harmonic vibrations. r²SCAN+rVV10, optB88-vdW and RPBE are single points on those. optB88-vdW is close kin to rev-vdW-DF2, so their agreement shows little. RPBE has no dispersion, and can leave a molecule unbound on those structures, which acts as a false barrier to its landing, so its kinetics means little for bulky precursors.", "network": "The steps were listed by rule: the loss of each ligand, the scissions of small fragments, chosen transfers of H and of ligands, and the ways to volatile products. A step outside that list may be faster. A metal complex or silane that any of our cycles doses is taken only in the pose in which it lands, even where a step makes it on the face. Some have a form that is lower by 0.2 to about 2 eV, so such a step can be far too slow.", "rates": "Harmonic transition-state theory, on the adsorbates' own modes less a saddle's lowest, with those under 50 cm⁻¹ raised to that, and ideal gases with their full entropy. There's no tunnelling, and equivalent paths count once. Diffusion and a molecule's landing in its adsorbed state are assumed to have no barrier. An atom joins or leaves a solid, with no barrier, as a bare adatom. On a flat face a lone one usually lies well above the solid, so the last ligand may leave more easily at a real step or island. A metal atom can also do so with one of the face's O, as at a kink, and in a further run with one halogen. Either can give etching, which may or may not be real. Where DFT's layers of a compound film's own elements, or of Al or Zn, gather into islands, atoms also pass straight between those and the solids, which can speed etching as well as growth, though a step's values are a lone adatom's. Other atoms first have to leave theirs.", "simulation": "Our own mean-field rate equations, with 15 sites a nm² and nothing fitted to measurements, ran from the clean face for up to 100 cycles. Residues can go on building up for thousands, so even a growth that isn't marked as still changing may later fall, or stop. By-products never return, one with a metal, Si or B but no C or H leaves no faster than its vapour pressure in that functional allows (where it isn't also a reactant, and the calculated solids and 100 Pa of O2 can make it up; RPBE's is often many powers of ten above the others', and can give false etching), and the face keeps its structure. In a cycle, residues stay on top and block the face, and a solid that their chemical potentials favour is only noted. The precursor was also run by itself, on the steps that all its cycles on this face share, and once more with its metal's carbides, nitrides, oxides and phosphides free to grow and one atomic layer of the film within reach. Any carbon of its own can also become graphite, with no barrier, in a third such run, and in no other. In those three its own O, and its N except on a nitride, are crowded as its other fragments are. No other solid has a surface of its own, so the model can miss the growth of an oxide that ends a real window. The cycles ended sooner only where they repeated exactly, or were very slow to integrate. Any others are marked as still changing if their deposit varied by over 5% plus 0.005 atoms a nm² in the last 30, unless they swing. A swing's mean can depend on the time steps. The metal and each calculated compound of the film's two elements can grow, with no barrier to nucleation or to mixing, though a bare metal atom reaches a compound only through its pure solid, and one atomic layer of the earlier film can react in each cycle, or in the whole of a reactant's run by itself. Many windows rest on that depth. Si or B that nothing takes up stays adsorbed, so its dose limits itself by assumption. Bare foreign adatoms that are under 1e-20 a site name no solid, unless the face also holds islands of them, or bare carbon chains.", "crowding": "A fragment's binding weakens as in DFT's layers of it, or of one with the same two or more atoms other than H, and steeply beyond the densest, which a small cell can make too sharp for a large ligand. Any other, and NH3, is raised by the layer's spreading pressure times its van der Waals footprint, and if it's volatile by at most its binding. Any attraction in DFT's layers is left out, unless single atoms gather into islands. A gas with a calculated vapour pressure counts as volatile above 1e-4 Pa, a sharp switch that can itself start or stop the growth. Only this cycle's own layers lend their curves, so another cycle on this face may crowd the same fragment differently. A molecule that may lie on top of the layer takes almost no room, so one that evaporates slowly can pile up past a layer. A metal complex's saddle is raised as its reactants are, and any other by the mean of its two sides. There are no hydrogen bonds between unlike species, so NH3 and H2O are hindered too much. In 5678 of our rev-vdW-DF2 calculations of a fragment or a saddle in a layer of another, made after this rule was chosen, the mean rise was 0.52 eV, and 0.80 eV by this rule, whose mean error was 0.50 eV (77% of the rises' mean size). 40% of those layers were of O, CO, Cl or F, and 75% on pure metals. A full layer can jam, since a step's products need their whole size in it, which can give a false lack of growth. Growth can be very sensitive to those sizes: making one residue 7% smaller cut one cycle's a hundredfold, and giving fragments that differ only in H their own sizes, in place of one, moved some onsets by over 200 K, in several functionals alike. The model also assumes that H crowds only H, that bare metal atoms crowd only each other, that a co-reactant's own O, N, halogen, Si, B, Al or Zn species crowd only each other (but for O beside a halide or oxide precursor), and that all the rest crowd each other. In DFT's layers those groups do crowd each other. The assumption stands in for a real layer's defects and for reactions on top of it, so the groups' amounts can add up to more than a real face holds. One further run has a single group."}, "checks_against_measurements": ["This model missed our pass mark against published processes (70% of each outcome right, and temperatures within 50 K, better than guessing their median and 75% in order). So did an earlier version, whose cases guided its changes. It ran at its own doses, on flat faces, and is fitted to no case, but wasn't built blind to any. Growth counted, self-limited or not, at any temperature that the paper tried, unless one foreign solid stayed favoured. The figures are rev-vdW-DF2's. Its new cases are too few for a pass. Of 6 processes that grew the metal, it grew it in 3, but all of those are just old cases with one more dose. In 6 that grew an oxide or a nitride, it grew no metal, but nothing else either. For 7 precursors, its temperatures of decomposition were a mean 219 K from the published ones (42% of the absolute temperature; +162 K with its sign), or 120 K (23%; +40 K) if their carbon can become graphite, against 85 K for guessing their median. Many of the published ones are only upper bounds, and one is disputed. On the old cases, which are no test of the changes, it grew the metal in 19 of the 24 that did (RPBE in 4, and rev-vdW-DF2 in 2 if every adsorbate crowds every other), and wrongly in 3 of the 11 that didn't. It was off by 78 K (16%; +58 K) in 18 lowest reported temperatures of growth, against 47 K for guessing, and by 267 K (50%; +255 K) in 8 of decomposition, or 126 K (24%; +37 K) with graphite, against 86 K. Temperatures outside 50 to 650 °C count as those ends, and without graphite 9 of the 15 precursors didn't decompose below 650 °C. Most of the processes that grew the metal burn the ligands of Ru, Rh or Ir, and none confirms the model's growth from a chloride, or of a silicide or an aluminide.", "Against the tabulated enthalpies of 26 whole reactions of 12 precursors (halides, carbonyls and RuO₄), for each molecule of precursor, the mean absolute error was 1.57 eV (47% of the mean size) in rev-vdW-DF2, 1.59 (47%) in r²SCAN+rVV10, 1.94 (57%) in optB88-vdW and 1.76 (52%) in RPBE. Every one was too far uphill in every method, so the methods' spread doesn't show this error. VASP repeated three of them in all but RPBE, and was a further 0.05 to 0.36 eV uphill (2% to 13% of the error). In rev-vdW-DF2, 93 differences between them of over 0.3 eV (5.1 on average) were 15% off, and 95% had the right sign. So rev-vdW-DF2 missed our pass mark (0.5 eV and 15%). For 3 that burn two precursors' ligands, the mean absolute error was 5.53 eV (8.9% of the mean size) in rev-vdW-DF2, 4.46 (7.1%) in r²SCAN+rVV10, 5.67 (9.1%) in optB88-vdW and 4.88 (7.8%) in RPBE. So rev-vdW-DF2 missed our pass mark (the same).", "Against 15 barriers of small molecules on Ru, Rh, Ir and NiAl, derived from measurements (three are those of functionals that match molecular beams, one of them RPBE), the mean absolute error was 0.41 eV (46% of the mean size) in rev-vdW-DF2, 0.50 (55%) in r²SCAN+rVV10, 0.35 (39%) in optB88-vdW and 0.16 (18%) in RPBE. On average rev-vdW-DF2 put the 7 from the gas 0.56 eV (77%) too low, the 5 splittings on the surface 0.29 eV (31%) too low and the 3 recombinations 0.28 eV (22%) too high. In rev-vdW-DF2, 29 differences between them of over 0.2 eV (0.87 on average) were 58% off, and 86% had the right sign. So rev-vdW-DF2 missed our pass mark (0.2 eV and 25%, with differences under 50% off and 85% right in sign). RPBE met it. Trends between faces are barely tested. No measured case had a halogen, a precursor or a large ligand, or was on Mo or a silicide.", "Against 9 binding energies of H, O and small molecules on Ru, Rh and Ir, derived from measurements, the mean absolute error was 0.33 eV (29% of the mean size) in rev-vdW-DF2, 0.49 (43%) in r²SCAN+rVV10, 0.33 (29%) in optB88-vdW and 0.29 (25%) in RPBE. In rev-vdW-DF2, all of them were too strong. RPBE's error is mostly that of NH₃ and two alkanes, which it binds too weakly or not at all. In rev-vdW-DF2, 7 differences between them of over 0.2 eV (0.61 on average) were 25% off, and 100% had the right sign. So rev-vdW-DF2 missed our pass mark (0.2 eV and 25%, with differences under 50% off and 85% right in sign). Trends between faces are barely tested. No measured case had a halogen, a precursor or a large ligand, or was on Mo or a compound."], "this_network": {"fragments": 24, "steps": {"with a saddle": 26, "with no saddle on their lowest proposed path": 3, "with an estimated top": 2, "dropped, since a fragment of theirs falls apart by itself": 1}, "layers": 7}, "how_steps_are_given": "Each functional's list is the reaction energy and the barrier (electronic, in eV), and log10 of the rate constant per second at 200, 300 and 400 °C. All are for the bare face, and count from reactants that lie apart, so crowding changes them. A rate is the constant times each reactant's coverage, and a landing's is for one site at its dose's pressure. The bonds and the prefactor are rev-vdW-DF2's, and the prefactor goes with the electronic barrier at 300 °C. The lists of fastest steps rank only scissions, chosen transfers and desorption, and not additions or most other reverse steps, which may be faster.", "cycle": {"simulation": "rev-vdW-DF2's at 125 °C", "outcome": "self-limited growth", "its last cycle's balance for each Rh atom, to two figures, without traces but with side reactions, which an endless supply of gas can make huge": "0.5 [RhCl3]2(g) + 3.2 SiH3Cl(g) → 0.041 Rh3Si4(s) + 0.88 RhSi(s) + 0.086 SiCl4(g) + 1.6 SiHCl3(g) + 0.54 SiCl2(g) + 4.1 H2(g)", "doubt": "For its gases to leave at 125 °C, the model's crowding has to weaken their binding: SiCl2's by at least 1.2 eV. On a real face they may stay, or react in another way.", "route": "One closed route along that cycle's net flows, for one unit of RhSi. Others run beside it, so its net reaction needn't be the balance.", "net": {"reaction": "1/2 [RhCl3]2(g) + 3 SiH3Cl(g) → RhSi(s) + 2 SiHCl3(g) + 7/2 H2(g)", "electronic energy, and free energy at 200, 300 and 400 °C with each gas at 1 bar, in eV": {"rev-vdW-DF2": [-6.06, -6.93, -7.08, -7.24], "r²SCAN+rVV10": [-6.21, -7.07, -7.23, -7.39], "optB88-vdW": [-5.75, -6.62, -6.77, -6.93], "RPBE": [-5.42, -6.28, -6.44, -6.6]}, "agreement": "The functionals agree on the sign at 300 °C, where they differ by up to 0.79 eV, or 11% of its mean size.", "by_other_methods": {"about": "Enthalpy at 298 K, partly from measurement. The gases and the solid's free atoms are in each method, in Gaussians, with rev-vdW-DF2's vibrations. The atoms condense by their elements' measured enthalpies of sublimation (CRC Handbook, 2000), and a compound forms from its elements in rev-vdW-DF2. It has no spin–orbit coupling, whose lowering of a heavy atom would put deposition further downhill. No rate or simulation uses it. Against the tabulated enthalpies of 12 reductions of gaseous halides and oxides by H₂, the mean absolute error was 0.46 eV (20% of the mean size) in ωB97M-V, 0.55 (23%) in ωB97M(2) and 0.35 (15%) in CCSD(T). So ωB97M-V missed our pass mark (0.5 eV and 15%). On the 26 reactions by which the slabs' methods were checked, the mean absolute error was 0.72 eV (21% of the mean size) in ωB97M-V, 0.85 (25%) in ωB97M(2) and 0.32 (9.4%) in CCSD(T). On the 3 that burn ligands, the mean absolute error was 1.68 eV (2.7% of the mean size) in ωB97M-V, 1.68 (2.7%) in ωB97M(2) and 0.32 (2.1%) in CCSD(T) (on the 1 that gave a value). No scored case had Rh or Ir.", "enthalpy_at_25_°C_eV": {"CCSD(T)": -6.94, "ωB97M-V": -6.94, "ωB97M(2)": -6.61}}}, "doses": [{"dose": "RhCl3", "sum": "3/2 RhSi(s) + 1/2 [RhCl3]2(g) → 1/2 Rh5Si3(s) + 3 Cl*", "steps": [{"step": "[RhCl3]2(g) → 2 RhCl3*", "times": "1/2", "rev-vdW-DF2": [-7.67, 0.0, 3.6, 3.5, 3.3], "r²SCAN+rVV10": [-7.98, 0.0, 3.6, 3.5, 3.4], "optB88-vdW": [-7.77, 0.0, 3.6, 3.5, 3.3], "RPBE": [-5.51, 0.0, 2.7, 0.6, -0.9]}, {"step": "RhCl3* → RhCl2* + Cl*, with no saddle by assumption", "note": "Many starts of RhCl3* fell apart as they relaxed on the learned potential PET-MAD, so the simulation lets it split and rejoin with no saddle, beside any path that has one. DFT didn't test that.", "reaction_energy_eV": {"rev-vdW-DF2": -0.86, "r²SCAN+rVV10": -0.88, "optB88-vdW": -0.82, "RPBE": -0.81}}, {"step": "RhCl2* → RhCl* + Cl*", "note": "Its lowest proposed path had no saddle. Any further barrier is the height of a pose on that path over the lowest one.", "rev-vdW-DF2": [-0.42, 0.0, 13.0, 13.1, 13.1], "r²SCAN+rVV10": [-0.45, 0.0, 13.0, 13.1, 13.1], "optB88-vdW": [-0.46, 0.0, 13.0, 13.1, 13.1], "RPBE": [-0.67, 0.0, 13.0, 13.1, 13.1], "log10_prefactor": 13.1}, {"step": "RhCl* → Rh* + Cl*", "rev-vdW-DF2": [0.05, 0.26, 9.7, 10.2, 10.5], "r²SCAN+rVV10": [0.08, 0.34, 8.9, 9.5, 10.0], "optB88-vdW": [0.02, 0.26, 9.7, 10.2, 10.5], "RPBE": [-0.12, 0.24, 10.0, 10.4, 10.7], "bonds_at_the_saddle": "Rh–Cl 2.38 Å", "log10_prefactor": 12.5}, {"step": "Rh* → Rh(s)", "reaction_energy_eV": {"rev-vdW-DF2": -0.7, "r²SCAN+rVV10": -0.77, "optB88-vdW": -0.65, "RPBE": -0.54}}, {"step": "5/2 RhSi(s) → 1/2 Rh5Si3(s) + Si*", "times": "3/5", "reaction_energy_eV": {"rev-vdW-DF2": 0.69, "r²SCAN+rVV10": 0.85, "optB88-vdW": 0.67, "RPBE": 0.67}}, {"step": "5/3 Rh(s) + Si* → 1/3 Rh5Si3(s)", "times": "3/5", "reaction_energy_eV": {"rev-vdW-DF2": -1.57, "r²SCAN+rVV10": -1.8, "optB88-vdW": -1.47, "RPBE": -1.59}}]}, {"dose": "SiH3Cl", "sum": "1/2 Rh5Si3(s) + 3 SiH3Cl(g) + 3 Cl* → 5/2 RhSi(s) + 2 SiHCl3(g) + 7/2 H2(g)", "steps": [{"step": "SiH3Cl(g) → SiH3Cl*", "times": "3", "rev-vdW-DF2": [-0.61, 0.0, 5.0, 5.0, 4.9], "r²SCAN+rVV10": [-0.69, 0.0, 5.0, 5.0, 4.9], "optB88-vdW": [-0.55, 0.0, 5.0, 5.0, 4.9], "RPBE": [0.08, 0.08, 0.8, 1.1, 1.4]}, {"step": "SiH3Cl* → SiH2Cl* + H*", "times": "3", "rev-vdW-DF2": [-1.09, 0.18, 10.7, 11.1, 11.3], "r²SCAN+rVV10": [-1.2, 0.2, 10.5, 10.9, 11.1], "optB88-vdW": [-1.06, 0.13, 11.2, 11.5, 11.6], "RPBE": [-0.97, 0.17, 10.8, 11.1, 11.4], "bonds_at_the_saddle": "Si–H 1.59 Å", "log10_prefactor": 12.6}, {"step": "SiH2Cl* → SiHCl* + H*", "times": "3", "rev-vdW-DF2": [-0.07, 0.4, 9.8, 10.4, 10.9], "r²SCAN+rVV10": [-0.1, 0.44, 9.3, 10.0, 10.6], "optB88-vdW": [-0.13, 0.41, 9.6, 10.3, 10.8], "RPBE": [-0.14, 0.37, 10.1, 10.7, 11.2], "bonds_at_the_saddle": "Si–H 2.38 Å", "log10_prefactor": 13.9}, {"step": "2 H* → H2*", "times": "7/2", "note": "Its top is the highest of several saddles.", "rev-vdW-DF2": [0.52, 0.73, 6.4, 7.7, 8.5], "r²SCAN+rVV10": [0.69, 0.84, 5.3, 6.7, 7.7], "optB88-vdW": [0.55, 0.88, 4.9, 6.4, 7.5], "RPBE": [0.46, 0.84, 5.3, 6.7, 7.7], "bonds_at_the_saddle": "H–H 1.30 Å", "log10_prefactor": 14.1}, {"step": "H2* → H2(g)", "times": "7/2", "rev-vdW-DF2": [0.05, 0.05, 11.7, 11.7, 11.6], "r²SCAN+rVV10": [0.05, 0.05, 11.7, 11.7, 11.6], "optB88-vdW": [0.07, 0.07, 11.6, 11.5, 11.5], "RPBE": [-0.01, 0.0, 12.4, 12.3, 12.1], "log10_prefactor": 12.2}, {"step": "SiHCl* + Cl* → SiHCl2*", "times": "3", "rev-vdW-DF2": [0.26, 0.31, 9.1, 9.7, 10.1], "r²SCAN+rVV10": [0.27, 0.32, 9.0, 9.6, 10.0], "optB88-vdW": [0.31, 0.34, 8.8, 9.4, 9.9], "RPBE": [0.35, 0.41, 8.0, 8.8, 9.3], "bonds_at_the_saddle": "Cl–Si 2.40 Å", "log10_prefactor": 12.4}, {"step": "SiHCl2* → SiCl2* + H*", "times": "3", "rev-vdW-DF2": [-0.15, 0.34, 10.1, 10.7, 11.1], "r²SCAN+rVV10": [-0.17, 0.39, 9.7, 10.3, 10.8], "optB88-vdW": [-0.2, 0.36, 10.0, 10.6, 11.0], "RPBE": [-0.19, 0.33, 10.3, 10.9, 11.3], "bonds_at_the_saddle": "Si–H 2.40 Å", "log10_prefactor": 13.7}, {"step": "SiCl2* → SiCl* + Cl*", "rev-vdW-DF2": [-0.04, 0.29, 9.8, 10.4, 10.7], "r²SCAN+rVV10": [-0.01, 0.32, 9.5, 10.1, 10.5], "optB88-vdW": [-0.05, 0.3, 9.7, 10.3, 10.7], "RPBE": [-0.3, 0.22, 10.6, 11.0, 11.2], "bonds_at_the_saddle": "Si–Cl 3.46 Å", "log10_prefactor": 12.9}, {"step": "SiCl* → Cl* + Si*", "rev-vdW-DF2": [-0.34, 0.39, 8.2, 8.9, 9.4], "r²SCAN+rVV10": [-0.35, 0.46, 7.4, 8.3, 8.9], "optB88-vdW": [-0.38, 0.4, 8.0, 8.7, 9.3], "RPBE": [-0.28, 0.49, 7.1, 8.0, 8.6], "bonds_at_the_saddle": "Si–Cl 2.31 Å", "log10_prefactor": 12.3}, {"step": "SiCl2* + Cl* → SiCl3*", "times": "2", "note": "Its lowest proposed path had no saddle. Any further barrier is the height of a pose on that path over the lowest one.", "rev-vdW-DF2": [0.65, 0.65, 5.7, 7.0, 7.9], "r²SCAN+rVV10": [0.69, 0.69, 5.3, 6.7, 7.5], "optB88-vdW": [0.64, 0.64, 5.9, 7.0, 7.8], "RPBE": [0.79, 0.79, 4.2, 5.8, 6.9], "log10_prefactor": 12.8}, {"step": "SiCl3* + H* → SiHCl3*", "times": "2", "rev-vdW-DF2": [0.98, 1.02, 2.0, 3.9, 5.2], "r²SCAN+rVV10": [1.07, 1.12, 1.0, 3.0, 4.5], "optB88-vdW": [0.94, 1.02, 2.0, 3.9, 5.2], "RPBE": [0.59, 0.74, 5.0, 6.4, 7.3], "bonds_at_the_saddle": "Si–H 1.56 Å", "log10_prefactor": 12.8}, {"step": "SiHCl3* → SiHCl3(g)", "times": "2", "rev-vdW-DF2": [0.49, 0.49, 11.1, 11.9, 12.4], "r²SCAN+rVV10": [0.55, 0.55, 10.5, 11.4, 11.9], "optB88-vdW": [0.58, 0.58, 10.2, 11.1, 11.7], "RPBE": [-0.23, 0.0, 13.0, 13.1, 13.1], "log10_prefactor": 16.2}, {"step": "1/2 Rh5Si3(s) + Si* → 5/2 RhSi(s)", "reaction_energy_eV": {"rev-vdW-DF2": -0.69, "r²SCAN+rVV10": -0.85, "optB88-vdW": -0.67, "RPBE": -0.67}}]}]}, "competing_reactions": {"fastest_steps_of_each_reactant_and_ligand": {"RhCl3*": [{"step": "RhCl3* → RhCl2* + Cl*, with no saddle by assumption", "values": "as above"}, {"step": "RhCl3* + SiH3* → RhCl2* + SiH3Cl*", "note": "In DFT further bonds parted beyond its top.", "rev-vdW-DF2": [0.27, 0.27, 10.7, 11.2, 11.7], "r²SCAN+rVV10": [0.36, 0.36, 9.7, 10.5, 11.0], "optB88-vdW": [0.3, 0.3, 10.3, 11.0, 11.4], "RPBE": [0.27, 0.27, 10.1, 10.6, 10.9], "bonds_at_the_saddle": "Rh–Cl 2.44 Å, Cl–Si 2.82 Å", "log10_prefactor": 13.6}, {"step": "RhCl3* + Si* → RhCl2* + SiCl*", "rev-vdW-DF2": [-0.52, 0.21, 10.5, 10.9, 11.2], "r²SCAN+rVV10": [-0.53, 0.28, 9.8, 10.3, 10.6], "optB88-vdW": [-0.44, 0.24, 10.1, 10.6, 10.9], "RPBE": [-0.53, 0.28, 9.8, 10.3, 10.6], "bonds_at_the_saddle": "Rh–Cl 2.43 Å, Cl–Si 2.49 Å", "log10_prefactor": 12.7}, {"step": "RhCl3* → RhCl3(g)", "rev-vdW-DF2": [4.79, 4.79, -32.0, -23.3, -17.2], "r²SCAN+rVV10": [4.97, 4.97, -33.8, -24.8, -18.5], "optB88-vdW": [4.83, 4.83, -32.4, -23.7, -17.5], "RPBE": [3.38, 3.38, -17.0, -10.9, -6.6], "log10_prefactor": 18.9}], "SiH3Cl*": [{"step": "SiH3Cl* → SiH3* + Cl*", "rev-vdW-DF2": [-1.13, 0.0, 12.2, 12.2, 12.2], "r²SCAN+rVV10": [-1.23, 0.01, 12.1, 12.1, 12.1], "optB88-vdW": [-1.12, 0.01, 12.1, 12.1, 12.1], "RPBE": [-1.08, 0.04, 11.8, 11.9, 11.9], "bonds_at_the_saddle": "Si–Cl 2.14 Å", "log10_prefactor": 12.2}, {"step": "SiH3Cl* → SiH2Cl* + H*", "values": "as above"}, {"step": "SiH3Cl* → SiH3Cl(g)", "rev-vdW-DF2": [0.61, 0.61, 9.8, 10.8, 11.5], "r²SCAN+rVV10": [0.69, 0.69, 8.9, 10.1, 10.9], "optB88-vdW": [0.55, 0.55, 10.4, 11.3, 11.9], "RPBE": [-0.08, 0.0, 13.0, 13.1, 13.1], "log10_prefactor": 16.2}]}, "the_precursor_alone": {"about": "One dose and purge of the precursor on the clean face at 400 °C, in rev-vdW-DF2's simulation.", "gases_given_off_less_taken_up_per_nm2": {"Cl2(g)": 55000, "RhCl3(g)": -16000, "[RhCl3]2(g)": -10000, "SiCl4(g)": 6.7, "Cl(g)": 0.13}, "left_on_each_nm2": {"Cl*": 9.2, "SiCl3*": 0.24, "Rh*": 0.094}, "doubt": "For its gases to leave at 400 °C, the model's crowding has to weaken their binding: Cl2's by at least 2.2 eV. On a real face they may stay, or react in another way.", "one_of_its_routes": "RhCl3(g) → Rh(s) + 3/2 Cl2(g)", "steps": [{"step": "RhCl3(g) → RhCl3*", "rev-vdW-DF2": [-4.79, 0.0, 0.6, 2.3, 3.3], "r²SCAN+rVV10": [-4.97, 0.0, 0.4, 2.1, 3.2], "optB88-vdW": [-4.83, 0.0, 0.7, 2.3, 3.3], "RPBE": [-3.38, 0.0, 3.7, 3.7, 3.7]}, {"step": "RhCl3* → RhCl2* + Cl*, with no saddle by assumption", "values": "as above"}, {"step": "RhCl2* → RhCl* + Cl*", "values": "as above"}, {"step": "RhCl* → Rh* + Cl*", "values": "as above"}, {"step": "2 Cl* → Cl2(g)", "times": "3/2", "note": "No minimum was found for Cl2*, whose pieces stand for it.", "rev-vdW-DF2": [4.43, 4.43, -31.4, -23.3, -17.6], "r²SCAN+rVV10": [4.84, 4.84, -35.8, -26.9, -20.7], "optB88-vdW": [4.54, 4.54, -32.5, -24.2, -18.4], "RPBE": [4.0, 4.0, -26.8, -19.5, -14.4], "log10_prefactor": 15.7}, {"step": "Rh* → Rh(s)", "values": "as above"}]}, "by_thermodynamics": {"about": "Each reactant's most favourable overall reaction by itself or with the film, whatever its rate, among the calculated solids and this network's gases, by rev-vdW-DF2's free energy at 300 °C.", "RhCl3": {"reaction": "27/4 RhSi(s) + [RhCl3]2(g) → 7/4 Rh5Si3(s) + 3/2 SiCl4(g)", "electronic energy, and free energy at 200, 300 and 400 °C with each gas at 1 bar, in eV": {"rev-vdW-DF2": [-7.29, -7.53, -7.58, -7.62], "r²SCAN+rVV10": [-7.41, -7.65, -7.7, -7.74], "optB88-vdW": [-7.13, -7.37, -7.42, -7.46], "RPBE": [-6.87, -7.11, -7.16, -7.2]}, "agreement": "The functionals agree on the sign at 300 °C, where they differ by up to 0.54 eV, or 7% of its mean size."}, "SiH3Cl": {"reaction": "9/4 RhSi(s) + SiH3Cl(g) → 3/4 Rh3Si4(s) + 1/4 SiCl4(g) + 3/2 H2(g)", "electronic energy, and free energy at 200, 300 and 400 °C with each gas at 1 bar, in eV": {"rev-vdW-DF2": [-0.23, -0.56, -0.61, -0.68], "r²SCAN+rVV10": [-0.24, -0.56, -0.62, -0.68], "optB88-vdW": [-0.14, -0.47, -0.52, -0.59], "RPBE": [-0.05, -0.38, -0.44, -0.5]}, "agreement": "The functionals agree on the sign at 300 °C, where they differ by up to 0.18 eV, or 33% of its mean size."}}, "decomposition_in_the_gas": {"method": "Single points in Gaussian bases in our DFT code, on PBE0-D3(BJ) structures, for the single steps that a search with the learned potential OrbMol-v2 found likeliest. Saddles have transition-state theory's rates, and bonds that break without one a ceiling, from rejoining at every collision. The rates are for 10 Pa of the vapour in 100 Pa of N2, and are forward ones alone, so less is lost where the products rejoin. Surfaces, chains and routes of several steps aren't counted, and can be far faster. Against 5 measured rates of silanes' and aluminium alkyls' eliminations at high pressure, the rates were off by a mean factor of 18.1 in ωB97M-V, 19.8 in PBE0-D3(BJ) and 86.0 in r²SCAN-D4. As free-energy barriers, in ωB97M-V, 8 differences between them of over 0.2 eV (0.68 on average) were 29% off, and 100% had the right sign. So ωB97M-V missed our pass mark (tenfold, with differences under 50% off and 85% right in sign). No transition metal's rate was checked, nor the slowing at low pressure. These rates aren't in the simulation.", "RhCl3": {"fastest_at_400_°C": "RhCl3 → RhCl2 + Cl", "doubts": ["These are the rates of the route through single RhCl3 alone, and neither the vapour's rate nor a ceiling on it: at 300 °C it's mostly oligomers, which may decompose far faster by themselves.", "Some of these results are doubtful; see the notes after them."], "log10 of the calculated channels' forward rate per second at 200, 300 and 400 °C": {"ωB97M-V": [-12.2, -7.0, -3.5], "PBE0-D3(BJ)": [-12.3, -7.2, -3.6], "r²SCAN-D4": [-15.4, -9.7, -5.8], "ωB97M(2)": [-15.4, -9.7, -5.7], "CCSD(T)": [-13.5, -8.1, -4.4]}, "notes_on_the_results": {"doubts": ["The splitting of Rh2Cl6 isn't counted as decomposition. In ωB97M-V, under 0.1% of the formula units in 10 Pa are single RhCl3 at 100 °C, and 17.1% at 400 °C. The total lacks their reactions with each other, and the oligomers' own channels.", "The fastest channel, RhCl3 → RhCl2 + Cl, needs a change of spin, so its real rate may be lower by many powers of ten."]}}, "SiH3Cl": {"fastest_at_400_°C": "SiH3Cl → SiHCl + H2", "log10 of the calculated channels' forward rate per second at 200, 300 and 400 °C": {"ωB97M-V": [-16.1, -11.2, -7.7], "PBE0-D3(BJ)": [-14.9, -10.2, -6.9], "r²SCAN-D4": [-14.4, -9.8, -6.6], "ωB97M(2)": [-17.2, -12.1, -8.5], "CCSD(T)": [-16.5, -11.5, -8.0]}}}}, "simulated_growth": {"about": "Simulated every 25 °C. Growth is the metal's atoms a nm² in the last cycle, and counts from 0.15. It's unlimited, as in chemical vapour deposition, if it's over 30 or if a dose of the precursor by itself still deposits over a quarter as much after 200 to 1,900 s of it, on the shared steps, which lack any traps or routes that this cycle's add. That deposit may then still be changing, by tenfold or more. What one reactant deposits otherwise is named at about that share, and etching is a net loss of the metal. Such rates assume an endless supply of gas. Self-limited growth needn't be saturated, since the cycle may clear the residues that stop a reactant by itself. A window is where growth is self-limited, the metal's share of the deposit is within 9 at.% of the film's, the precursor doesn't go on depositing with its residues, and no foreign solid is named. One is named only if it's favoured at the end of every dose (in unlimited growth, of the precursor's), among the elements and the incomplete set of compounds, nearly all binary, that were calculated. The face also has to hold over one atom a nm² of each of its foreign elements, even if only in whole ligands, so a solid may be favoured within a window too. Of several, the one that gains most for each of its atoms is named, though another may be more stable. Where the cycles swing, and no solid passes that test in all of them, one that passes it in over half of them is named. All four functionals put every checked deposition from a halide, a carbonyl or RuO4 too far uphill, by about half of its enthalpy's mean size, so a lack of growth, or etching, may be false even where they agree.", "doubt": "At 150 to 250, 300 and 500 °C in rev-vdW-DF2; 150 to 475 and 650 °C in r²SCAN+rVV10; 125 to 325 and 400 to 475 °C in optB88-vdW the deposit's ratio of Si to Rh is over an eighth off 1, so some or all of it is another silicide or the metal, though it counts as RhSi. Any metal from the precursor by itself grows at this compound face's rates, though it would soon cover the face, so such growth may be false. In rev-vdW-DF2, if it is as volatile as RhI3, RhCl3's dose is over 10,000 times its vapour pressure at 50 to 575 °C, so it would probably just condense there. The model doesn't let it, so any growth there may be false. In rev-vdW-DF2 at 150 to 225 °C a dose converts or removes nearly all of the main solid in the one layer within reach, so with a deeper reach it might go on. Near or below the simulated amounts of Cl*, DFT's layers rebuild the face or react, so their saturation is unsure, and a real face may go on reacting. Whether rev-vdW-DF2 has a window rests on which adsorbates are assumed to crowd each other.", "rev-vdW-DF2": {"°C": [100, 150, 200, 250, 300, 350, 400], "Rh in a cycle": [2.4, 4.6, 24, 210, 1700, 9300, 37000], "Si in a cycle": [2.4, 5.6, 31, 260, 1400, 4300, 14000], "Rh from the precursor alone": [0.013, 0.68, 16, 200, 1700, 9300, 37000], "where_the_layer_swings_from_cycle_to_cycle_so_that_the_last_ones'_mean_is_given": "325 °C"}, "r²SCAN+rVV10": {"°C": [100, 150, 200, 250, 300, 350, 400], "Rh in a cycle": [2.6, 3.4, 4.9, 13, 38, 220, 1200], "Si in a cycle": [1.8, 4.0, 6.5, 17, 51, 300, 1600], "Rh from the precursor alone": [0, 0, 0.097, 2.1, 26, 210, 1200]}, "optB88-vdW": {"°C": [100, 150, 200, 250, 300, 350, 400], "Rh in a cycle": [2.9, 4.9, 17, 89, 700, 4300, 18000], "Si in a cycle": [3.1, 6.5, 23, 120, 940, 4500, 15000], "Rh from the precursor alone": [0, 0.2, 5.3, 77, 690, 4300, 18000]}, "RPBE": {"°C": [100, 150, 200, 250, 300, 350, 400], "Rh in a cycle": [4.6, 90, 830, 3700, 10000, 19000, 28000], "Si in a cycle": [0.019, 0.78, 4.0, 11, 22, 39, 64], "Rh from the precursor alone": [3.7, 89, 830, 3700, 10000, 19000, 28000]}, "rev-vdW-DF2, if every adsorbate crowds every other": {"50 to 125 °C": "no growth of RhSi", "150 to 650 °C": "unlimited growth, off the film's composition"}, "rev-vdW-DF2, if a metal atom can join or leave the film with one halogen, as at a kink": {"50 to 75 °C": "self-limited growth, off the film's composition", "125 °C": "unlimited growth", "150 °C": "unlimited growth; a dose converts or removes nearly all of the main solid within reach, so the amounts may depend on that assumed depth", "175 to 200 °C": "unlimited growth", "225 to 475 °C": "unlimited growth, off the film's composition", "500 to 650 °C": "unlimited growth"}}, "one_simulated_cycle": {"about": "Cycle 100 of rev-vdW-DF2's simulation at 125 °C, on each nm². Only the largest amounts are given.", "doses": [{"dose": "RhCl3", "gases_given_off_less_taken_up": {"[RhCl3]2(g)": -1.6, "SiCl2(g)": 0.92, "SiCl4(g)": 0.27, "Cl2(g)": 0.12}, "left_after_its_purge": {"Cl*": 10, "SiCl3*": 3.3}, "change_in_solids": {"RhSi(s)": -3.2, "Rh5Si3(s)": 1.4, "Rh3Si4(s)": -0.3, "Rh2Si(s)": 0.051}}, {"dose": "SiH3Cl", "gases_given_off_less_taken_up": {"H2(g)": 13, "SiH3Cl(g)": -10, "SiHCl3(g)": 4.9, "SiCl2(g)": 0.75, "HCl(g)": 0.013}, "left_after_its_purge": {"Cl*": 5.1, "SiCl2*": 4.3, "SiCl*": 0.091}, "change_in_solids": {"RhSi(s)": 5.9, "Rh5Si3(s)": -1.4, "Rh3Si4(s)": 0.43, "Rh2Si(s)": -0.051}}]}, "simulated_window_up_to_400_°C": {"rev-vdW-DF2": "100 to 150 °C", "r²SCAN+rVV10": "125 to 250 °C", "optB88-vdW": "100 to 175 °C", "RPBE": "none", "agreement": "The functionals disagree on whether there is one.", "rev-vdW-DF2, if every adsorbate crowds every other": "none", "rev-vdW-DF2, if a metal atom can join or leave the film with one halogen, as at a kink": "100 °C", "self-limited growth, without the window's other conditions": {"rev-vdW-DF2": "50 to 150 °C", "r²SCAN+rVV10": "50 to 250 °C", "optB88-vdW": "50 to 175 °C", "RPBE": "50 °C"}}}